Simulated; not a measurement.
{"formula": "Rb3GeF7", "space_group": "R-3m", "property": "spin–orbit splittings at the band edges", "method": {"name": "r²SCAN with spin–orbit coupling", "program": "dft", "known_error": "In our tests on 11 semiconductors with no atom heavier than tellurium, r²SCAN's split-off energies were typically 5% under the measured ones (in Carrier and Wei, arXiv:cond-mat/0403409), while its gaps are usually too narrow, and its spin splittings have had only one test against measurement (Sakano et al., arXiv:1205.3005)."}, "notes": ["The bands, and so the gap, were made self-consistent with spin–orbit coupling, with no atom moved.", "The crystal has an inversion, which with time reversal keeps every level twofold, so no band's spins are split.", "The remaining notes are on the crystal's structure and ground state.", "The gap of a halide in r²SCAN is typically 25 to 35% too narrow, by our tests."], "caution": "The crystal's structure or ground state is in some doubt; see the notes after the results.", "structure": {"cell": {"a": 8.016, "c": 10.888}, "sites": [["Rb", "9d", 0.5, 0, 0.5], ["Ge", "3b", 0, 0, 0.5], ["F", "3a", 0, 0, 0], ["F", "18h", 0.1068, 0.8932, 0.5941]], "relaxed_in": "r²SCAN", "starting_structure": "a calculated one from the Alexandria database"}, "values": {"r²SCAN_gap_without_the_coupling_eV": 5.25, "r²SCAN_gap_with_the_coupling_eV": 5.24, "valence_top_at": "Γ", "conduction_bottom_at": "Γ", "valence_spin_splitting_meV": 0, "valence_spin_splitting_coefficient_α_eV_Å": 0, "conduction_spin_splitting_meV": 0, "conduction_spin_splitting_coefficient_α_eV_Å": 0}, "ground_state": {"method": "r²SCAN", "program": "dft", "energy_above_hull_meV_per_atom": 26, "magnetic_order": "none"}, "notes_on_the_results": {"notes": ["Without the coupling, the valence edge at Γ has three levels within 87 meV. With it, the second pair of levels there lies 26 meV lower than the first, and the third 109 meV lower. The closest fit to one threefold level has a split-off energy of 47 meV. That doesn't count as a value, since unrelated levels can fit so small an energy by chance.", "Without the coupling, the conduction edge isn't a threefold level that lies clear of the other bands, so it gets no split-off energy.", "The remaining notes are on the crystal's structure and ground state.", "The crystal's relaxation began in space group Cm with 11 atoms in the primitive cell, and ended within 0.03 Å of the higher symmetry of space group R-3m.", "The crystal lies 26 meV per atom above another structure of this formula, one from the Materials Project in space group P4/mbm."]}, "run_times": {"this_property": ["r²SCAN+SOC single point with band energies (11 atoms, 54 k-points, with a search for the band edges over many further k-points): 11 s on 16 vCPUs (Intel Xeon)."]}}